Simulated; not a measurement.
{"formula": "ZnTe", "space_group": "P6_3mc", "property": "band gap", "method": {"name": "HSE06, without phonons or spin–orbit coupling, but for the values that name the coupling", "program": "dft", "known_error": "In our tests on 150 semiconductors to which it gave 1 to 4 eV, HSE06 missed the measured gap by 0.3 eV on average, and was up to about 1 eV too narrow in ionic ones."}, "notes": ["The change that spin–orbit coupling makes to the gap is from HSE06 made self-consistent with it.", "In our tests on 16 gaps under 4 eV, HSE06 with the coupling was 0.2 eV narrower than measured on average, and it can be 1 eV narrower in an ionic crystal.", "The remaining notes are on the crystal's structure and ground state.", "A real form can lie above another if it is made at high pressure or temperature. DFT can also misrank two forms, as r²SCAN puts rutile above anatase, and hcp Co above bcc."], "values": {"band_gap_eV": 2.35, "gap_type": "direct", "valence_top_at": "Γ", "conduction_bottom_at": "Γ", "least_direct_gap_eV": 2.35, "band_gap_with_spin_orbit_eV": 2.03, "least_direct_gap_with_spin_orbit_eV": 2.03}, "measured": ["Measured on ZnTe (P63mc): band gap 2.3 eV (nanostructure, micro-photoluminescence of single nanowires at room temperature)."], "structure": {"cell": {"a": 4.288, "c": 7.066}, "sites": [["Zn", "2b", "1/3", "2/3", 0], ["Te", "2b", "1/3", "2/3", 0.3732]], "relaxed_in": "r²SCAN+rVV10", "starting_structure": "a measured one from the Crystallography Open Database"}, "ground_state": {"method": "r²SCAN+rVV10", "program": "dft", "energy_above_hull_meV_per_atom": 6, "band_gap_eV": 1.88, "band_gap_with_spin_orbit_eV": 1.6, "magnetic_order": "none"}, "notes_on_the_results": {"notes": ["The remaining notes are on the crystal's structure and ground state.", "The crystal lies 6 meV per atom above another structure of this formula, a measured one (COD 1523214) in space group F-43m."]}, "run_times": {"this_property": ["HSE06 single point with band energies (4 atoms, 108 k-points, bands at 2 k-points): 18 s on 16 vCPUs (Intel Xeon).", "HSE06 single point (4 atoms, 48 k-points): 9 s on 16 vCPUs (AMD EPYC).", "HSE06+SOC single point (4 atoms, 48 k-points): 27 s on 16 vCPUs (AMD EPYC).", "Together these used 14 vCPU-minutes."]}}